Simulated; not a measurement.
{"formula": "Ba2P2Se6", "space_group": "P2_1/c", "property": "Bader charges", "method": {"name": "r²SCAN+rVV10, with Bader's analysis of the density", "program": "our DFT code", "known_error": "In our tests on over 100 crystals, our DFT code's and VASP's mean charges of an element differed by 0.01 e in the median, and by about 0.3 e at most, in perchlorates, where our DFT code's match a calculation with all the electrons."}, "notes": ["A Bader charge is not an oxidation state: in a salt it's usually smaller, and in an alloy it also counts how the atoms share the space.", "Our own script averages the atoms' charges, and gives any maximum of the density on a bond between two like atoms of a non-metal or metalloid to those atoms.", "The remaining notes are on the crystal's structure and ground state.", "The gap in r²SCAN+rVV10 is typically 20 to 30% too narrow, by our tests."], "caution": "The crystal's structure or ground state is in some doubt; see the notes after the results.", "structure": {"cell": {"a": 7.045, "b": 7.857, "c": 12.437, "beta": 123.68}, "sites": [["Ba", "4e", 0.2099, 0.0921, 0.2499], ["P", "4e", 0.1049, 0.6117, 0.0598], ["Se", "4e", 0.1455, 0.2022, 0.9633], ["Se", "4e", 0.2839, 0.7063, 0.9734], ["Se", "4e", 0.3257, 0.5175, 0.2571]], "relaxed_in": "r²SCAN+rVV10", "starting_structure": "a measured one from the Crystallography Open Database"}, "values": {"mean_charges_e": {"Ba": 1.49, "P": 0.42, "Se": -0.64}, "mean_basin_volumes_Å3": {"Ba": 27.5, "P": 14.7, "Se": 33.6}}, "ground_state": {"method": "r²SCAN+rVV10", "program": "our DFT code", "energy_above_hull_meV_per_atom": 0, "magnetic_order": "none"}, "notes_on_the_results": {"notes": ["The remaining notes are on the crystal's structure and ground state.", "Learned potentials relaxed some other structures of this formula and put them higher, and DFT didn't calculate them, so one may still be lower."]}, "run_times": {"this_property": ["Our DFT code, r²SCAN+rVV10 single point with Bader charges (20 atoms, 72 k-points): 21 s on 16 vCPUs (AMD EPYC)."]}}